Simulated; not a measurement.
{"material": "W(110) on MgF₂(101) (rutile structure)", "family": "metal films on oxides and halides", "design": {"metal": "W(110)", "substrate": "MgF2(101)"}, "interface": "W(110) on MgF₂(101) (rutile structure)", "metal_structure": "bcc", "model": "A clean film on a clean face, at 0 K. It is strained to a common cell with at least six of its atoms to a layer, and never to a smaller one or a multiple of that, even where the two lattices match, so it usually meets the face at many different sites. The work of adhesion is the work to part them, or twice the metal's surface energy if that is less. The contact angle follows from it by the Young–Dupré equation.", "method": "r²SCAN+rVV10 with PAW at 450 eV, in the DFT code. The learned potential PET-MAD searched for the face's reconstruction and the film's placing, and DFT relaxed the lowest that it found, with the ceramic's lower half held and the film's outer layers rigid. There is no dipole correction. Each material's crystal and surface energy, and an insulator's band edges, were calculated once beforehand, and aren't among this design's timed runs.", "check_against_measurements": {"summary": "The work of adhesion was compared with published wetting, mostly read at second hand (Harding 1970, Ogino 1973, Li 1992, Gladkikh 2015, and others). Nearly all is of liquid drops, whose works were divided by 0.78, the median ratio of the liquids' measured tensions to the calculated surface energies. On 46 pairs, changes were 0.73 J/m² off, against 0.84 for predicting none, but changes of substrate alone were no better than predicting none, and Fe, Co and Ni on silica came out about 1 J/m² too low. So the least change is supported only for a change of metal. A single contact angle, fitted to all pairs, does better, at 0.60. Pairs that reacted in the laboratory were left out, though some are allowed here, such as Ti on MgO. The angle was not scored, and the height and the barrier are unchecked. Three pairs that were found later, on Y₂O₃ and BaTiO₃, were missed by 0.4 to 0.6 J/m², and leave those figures nearly as they are. Only 16 of the listed crystals were compared, so the rest are unchecked, as are films of Sb, Bi and compounds.", "properties": {"work of adhesion": {"bar": "missed, with an error in a change of 0.73 J/m² where at most 0.45 was allowed, and 73% of signs right where 80% were needed", "least_change_taken_as_resolved": "0.8 J/m²"}}, "failed": {"a work of adhesion's change between two substrates": "an error in a change of 0.68 J/m², against a bar of 0.45 and 0.60 for predicting no change"}}, "known_limit": "The work to part is the strained film's, while the metal's surface energy is the unstrained one. The contact angle, the cap on the work of adhesion and any interface energy therefore mix the two, and may be biased where the strain changes the film's area by over 5%, as it does in this cell. The size of that bias wasn't calculated.", "work_of_adhesion_J_per_m2": 0.76, "work_to_part_J_per_m2": 0.76, "work_to_part_before_sides_relax_J_per_m2": 1.1, "work_to_part_by_PET_MAD_J_per_m2": 0.41, "given_back_as_sides_relax_J_per_m2": {"film": 0.09, "ceramic": 0.26}, "contact_angle_degrees": 144, "metal_surface_energy_J_per_m2": 3.91, "ceramic_surface_energy_mean_of_both_faces_J_per_m2": 1.01, "first_layer_above_highest_ceramic_atom_angstrom": 2.15, "first_layer_to_nearest_ceramic_atom": {"W–F": {"least_angstrom": 2.33, "mean_angstrom": 2.62, "film_atoms": 10, "film_atoms_near_the_least": 6, "near_means_within_angstrom": 0.35}, "W–Mg": {"least_angstrom": 3.05, "mean_angstrom": 3.29, "film_atoms": 10, "film_atoms_near_the_least": 6, "near_means_within_angstrom": 0.35}}, "in_the_top_angstrom_of_a_cell_of_the_bare_face": "2 F and 2 Mg", "area_angstrom2": 76.2, "film_principal_strains": [0.047, 0.0299], "angle_as_laid_between_film_shortest_in_plane_bond_and_face_shortest_repeat_degrees": 35.7, "k_mesh": [6, 2, 1], "electron_barrier_with_HSE06_edges_eV": 3.02, "ceramic_HSE06_gap_on_its_mesh_eV": 9.54, "barrier_range_over_the_middle_atoms_eV": 0.28, "barrier_definition": "The bulk's HSE06 conduction edge, lined up on the electrostatic potential at the slab's middle atoms, less the slab's r²SCAN+rVV10 Fermi level. The range is the span of those atoms' line-ups. That span is between single sites of a thin, relaxed slab, and isn't the mean's error. In 173 test designs the innermost atoms alone moved the mean by at most about 0.25 eV.", "bulk_HSE06_and_r2SCAN_edges_seconds_on_16_CPUs": 7, "structure_relaxed_by_PET_MAD": {"cell_angstrom": [[0.0, 4.604, 0.0], [-16.549, 0.0, 0.0], [0.0, 0.0, 28.834]], "elements": ["F", "F", "F", "F", "F", "F", "Mg", "Mg", "Mg", "Mg", "Mg", "Mg", "F", "F", "F", "F", "F", "F", "F", "F", "F", "F", "F", "F", "Mg", "Mg", "Mg", "Mg", "Mg", "Mg", "F", "F", "F", "F", "F", "F", "F", "F", "F", "F", "F", "F", "Mg", "Mg", "Mg", "Mg", "Mg", "Mg", "F", "F", "F", "F", "F", "F", "F", "F", "F", "F", "F", "F", "Mg", "Mg", "Mg", "Mg", "Mg", "Mg", "F", "F", "F", "F", "F", "F", "W", "W", "W", "W", "W", "W", "W", "W", "W", "W", "W", "W", "W", "W", "W", "W", "W", "W", "W", "W", "W", "W", "W", "W", "W", "W", "W", "W", "W", "W", "W", "W", "W", "W", "W", "W", "W", "W", "W", "W"], "positions_angstrom": [[-4.519, 3.222, 5.502], [-10.035, 3.222, 5.502], [-15.551, 3.222, 5.502], [-1.76, 3.686, 5.5], [-7.276, 3.686, 5.5], [-12.792, 3.686, 5.5], [-0.538, 2.434, 6.284], [-6.055, 2.434, 6.284], [-11.571, 2.434, 6.284], [-3.295, 4.47, 6.286], [-8.812, 4.47, 6.286], [-14.328, 4.47, 6.286], [-2.177, 1.402, 6.948], [-7.694, 1.402, 6.948], [-13.21, 1.402, 6.948], [-4.936, 0.9, 6.948], [-10.452, 0.9, 6.948], [-15.969, 0.9, 6.948], [-0.666, 3.208, 8.078], [-6.182, 3.208, 8.078], [-11.699, 3.208, 8.078], [-3.423, 3.697, 8.079], [-8.939, 3.697, 8.079], [-14.456, 3.697, 8.079], [-2.265, 2.274, 8.786], [-7.782, 2.274, 8.786], [-13.298, 2.274, 8.786], [-5.024, 0.027, 8.784], [-10.54, 0.027, 8.784], [-16.056, 0.027, 8.784], [-3.857, 1.394, 9.56], [-9.373, 1.394, 9.56], [-14.889, 1.394, 9.56], [-1.098, 0.908, 9.56], [-6.615, 0.908, 9.56], [-12.131, 0.908, 9.56], [-2.32, 3.192, 10.593], [-7.849, 3.172, 10.582], [-13.367, 3.218, 10.583], [-5.092, 3.691, 10.583], [-10.594, 3.715, 10.594], [-16.125, 3.733, 10.581], [-3.936, 2.296, 11.322], [-9.452, 2.267, 11.304], [-14.976, 2.342, 11.327], [-1.176, 4.64, 11.303], [-6.701, 4.565, 11.326], [-12.208, 4.612, 11.323], [-0.006, 1.436, 12.156], [-5.507, 1.322, 12.128], [-11.054, 1.406, 12.109], [-2.78, 0.898, 12.106], [-8.284, 0.864, 12.151], [-13.779, 0.984, 12.125], [-4.002, 3.16, 13.151], [-9.496, 3.129, 13.096], [-15.074, 3.352, 13.113], [-1.227, 3.771, 13.092], [-6.8, 3.56, 13.113], [-12.279, 3.746, 13.152], [-0.137, 2.415, 13.9], [-5.615, 2.207, 13.881], [-11.09, 2.332, 13.878], [-2.816, -0.026, 13.872], [-8.411, -0.107, 13.894], [-13.89, 0.104, 13.876], [-1.76, 1.515, 14.588], [-7.06, 1.047, 14.695], [-12.62, 1.476, 14.69], [-4.348, 0.822, 14.69], [-10.043, 0.774, 14.584], [-15.334, 1.259, 14.696], [-10.441, 4.48, 16.713], [-12.216, 6.996, 16.766], [-13.795, 4.482, 16.944], [-15.407, 6.953, 16.782], [-17.094, 4.468, 16.824], [-18.715, 7.035, 16.713], [-20.493, 4.519, 16.764], [-22.064, 7.029, 16.943], [-23.683, 4.559, 16.782], [-8.81, 7.048, 16.823], [-8.829, 4.623, 18.893], [-10.489, 6.898, 18.885], [-12.091, 4.607, 18.914], [-13.79, 6.889, 18.943], [-15.471, 4.596, 18.944], [-17.102, 6.892, 18.893], [-18.765, 4.614, 18.885], [-20.366, 6.906, 18.915], [-22.066, 4.625, 18.943], [-23.743, 6.918, 18.944], [-10.481, 4.607, 21.098], [-12.136, 6.909, 21.098], [-13.791, 4.607, 21.098], [-15.446, 6.909, 21.098], [-17.101, 4.607, 21.098], [-18.756, 6.909, 21.098], [-20.41, 4.607, 21.098], [-22.065, 6.909, 21.098], [-23.72, 4.607, 21.098], [-8.826, 6.909, 21.098], [-8.826, 4.607, 23.334], [-10.481, 6.909, 23.334], [-12.136, 4.607, 23.334], [-13.791, 6.909, 23.334], [-15.446, 4.607, 23.334], [-17.101, 6.909, 23.334], [-18.756, 4.607, 23.334], [-20.41, 6.909, 23.334], [-22.065, 4.607, 23.334], [-23.72, 6.909, 23.334]]}, "structure_relaxed_by_DFT": {"cell_angstrom": [[0.0, 4.604, 0.0], [-16.549, 0.0, 0.0], [0.0, 0.0, 28.834]], "elements": ["F", "F", "F", "F", "F", "F", "Mg", "Mg", "Mg", "Mg", "Mg", "Mg", "F", "F", "F", "F", "F", "F", "F", "F", "F", "F", "F", "F", "Mg", "Mg", "Mg", "Mg", "Mg", "Mg", "F", "F", "F", "F", "F", "F", "F", "F", "F", "F", "F", "F", "Mg", "Mg", "Mg", "Mg", "Mg", "Mg", "F", "F", "F", "F", "F", "F", "F", "F", "F", "F", "F", "F", "Mg", "Mg", "Mg", "Mg", "Mg", "Mg", "F", "F", "F", "F", "F", "F", "W", "W", "W", "W", "W", "W", "W", "W", "W", "W", "W", "W", "W", "W", "W", "W", "W", "W", "W", "W", "W", "W", "W", "W", "W", "W", "W", "W", "W", "W", "W", "W", "W", "W", "W", "W", "W", "W", "W", "W"], "positions_angstrom": [[-4.519, 3.222, 5.502], [-10.035, 3.222, 5.502], [-15.551, 3.222, 5.502], [-1.76, 3.686, 5.5], [-7.276, 3.686, 5.5], [-12.792, 3.686, 5.5], [-0.538, 2.434, 6.284], [-6.055, 2.434, 6.284], [-11.571, 2.434, 6.284], [-3.295, 4.47, 6.286], [-8.812, 4.47, 6.286], [-14.328, 4.47, 6.286], [-2.177, 1.402, 6.948], [-7.694, 1.402, 6.948], [-13.21, 1.402, 6.948], [-4.936, 0.9, 6.948], [-10.452, 0.9, 6.948], [-15.969, 0.9, 6.948], [-0.666, 3.208, 8.078], [-6.182, 3.208, 8.078], [-11.699, 3.208, 8.078], [-3.423, 3.697, 8.079], [-8.939, 3.697, 8.079], [-14.456, 3.697, 8.079], [-2.265, 2.274, 8.786], [-7.782, 2.274, 8.786], [-13.298, 2.274, 8.786], [-5.024, 0.027, 8.784], [-10.54, 0.027, 8.784], [-16.056, 0.027, 8.784], [-3.857, 1.394, 9.56], [-9.373, 1.394, 9.56], [-14.889, 1.394, 9.56], [-1.098, 0.908, 9.56], [-6.615, 0.908, 9.56], [-12.131, 0.908, 9.56], [-2.313, 3.19, 10.578], [-7.846, 3.172, 10.563], [-13.363, 3.214, 10.563], [-5.089, 3.692, 10.562], [-10.588, 3.717, 10.577], [-16.121, 3.734, 10.562], [-3.93, 2.299, 11.332], [-9.442, 2.266, 11.319], [-14.968, 2.344, 11.341], [-1.167, 4.642, 11.319], [-6.694, 4.563, 11.341], [-12.205, 4.609, 11.332], [-0.022, 1.463, 12.127], [-5.514, 1.343, 12.104], [-11.065, 1.424, 12.073], [-2.79, 0.88, 12.074], [-8.297, 0.84, 12.127], [-13.788, 0.961, 12.104], [-3.991, 3.168, 13.119], [-9.488, 3.102, 13.102], [-15.073, 3.354, 13.072], [-1.212, 3.807, 13.102], [-6.798, 3.554, 13.072], [-12.266, 3.742, 13.119], [-0.134, 2.436, 13.892], [-5.606, 2.228, 13.869], [-11.098, 2.32, 13.864], [-2.822, -0.016, 13.866], [-8.409, -0.131, 13.893], [-13.881, 0.076, 13.871], [-1.789, 1.573, 14.538], [-7.06, 1.04, 14.648], [-12.653, 1.498, 14.631], [-4.376, 0.811, 14.628], [-10.066, 0.734, 14.537], [-15.333, 1.268, 14.651], [-10.442, 4.594, 16.726], [-12.213, 6.912, 16.77], [-13.799, 4.569, 16.918], [-15.399, 6.885, 16.77], [-17.066, 4.55, 16.813], [-18.718, 6.938, 16.726], [-20.49, 4.619, 16.769], [-22.075, 6.962, 16.918], [-23.673, 4.646, 16.77], [-8.79, 6.983, 16.813], [-8.831, 4.62, 18.874], [-10.479, 6.921, 18.86], [-12.097, 4.604, 18.884], [-13.784, 6.913, 18.916], [-15.464, 4.6, 18.898], [-17.106, 6.912, 18.874], [-18.754, 4.611, 18.86], [-20.371, 6.928, 18.883], [-22.058, 4.618, 18.916], [-23.738, 6.931, 18.899], [-10.476, 4.615, 21.061], [-12.131, 6.917, 21.061], [-13.786, 4.615, 21.061], [-15.44, 6.917, 21.061], [-17.095, 4.615, 21.061], [-18.75, 6.917, 21.061], [-20.405, 4.615, 21.061], [-22.06, 6.917, 21.061], [-23.715, 4.615, 21.061], [-8.821, 6.917, 21.061], [-8.821, 4.615, 23.296], [-10.476, 6.917, 23.296], [-12.13, 4.615, 23.296], [-13.785, 6.917, 23.296], [-15.44, 4.615, 23.296], [-17.095, 6.917, 23.296], [-18.75, 4.615, 23.296], [-20.405, 6.917, 23.296], [-22.06, 4.615, 23.296], [-23.715, 6.917, 23.296]]}, "run_times": ["search of a film's placings with PET-MAD (112 atoms): 86 s on 16 vCPUs (AMD EPYC).", "r²SCAN+rVV10 relaxation of a slab, 5 runs (40 to 112 atoms): 32 to 330 s each on 16 vCPUs (AMD EPYC, Intel Xeon).", "r²SCAN+rVV10 levels of a slab (112 atoms): 76 s on 16 vCPUs (AMD EPYC)."]}